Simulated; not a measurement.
{"formula": "Sr3ZnO", "space_group": "Pm-3m", "property": "Bader charges", "method": {"name": "r²SCAN+rVV10, with Bader's analysis of the density", "program": "our DFT code", "known_error": "In our tests on over 100 crystals, our DFT code's and VASP's mean charges of an element differed by 0.01 e in the median, and by about 0.3 e at most, in perchlorates, where our DFT code's match a calculation with all the electrons."}, "notes": ["A Bader charge is not an oxidation state: in a salt it's usually smaller, and in an alloy it also counts how the atoms share the space.", "Our own script averages the atoms' charges, and gives any maximum of the density on a bond between two like atoms of a non-metal or metalloid to those atoms.", "Electrons between the atoms, as in an electride, count as an atom's unless the density has a maximum there."], "caution": "The crystal's structure or ground state is in some doubt; see the notes after the results.", "values": {"mean_charges_e": {"Sr": 1.24, "Zn": -2.16, "O": -1.57}, "mean_basin_volumes_Å3": {"Sr": 22.2, "Zn": 51.8, "O": 17.0}}, "structure": {"cell": {"a": 5.134}, "sites": [["Sr", "3c", 0, 0.5, 0.5], ["Zn", "1a", 0, 0, 0], ["O", "1b", 0.5, 0.5, 0.5]], "relaxed_in": "r²SCAN+rVV10", "starting_structure": "a calculated one from the Alexandria database"}, "ground_state": {"method": "r²SCAN+rVV10", "program": "our DFT code", "energy_above_hull_meV_per_atom": 70, "magnetic_order": "antiferromagnetic"}, "notes_on_the_results": {"notes": ["The remaining notes are on the crystal's structure and ground state.", "Only some starts reach its moments, and DFT often gives such a metal moments that the real one lacks, so this one's may not be real."]}, "run_times": {"this_property": ["Our DFT code, r²SCAN+rVV10 single point with Bader charges (10 atoms, 432 k-points, spin-polarised): 26 s on 16 vCPUs (AMD EPYC)."]}}